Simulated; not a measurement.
{"material": "HfO2 with La on 18.8% of the cation sites and compensating vacancies on 4.69% of the O sites, stress-free", "series": ["Fluorite oxides with 6 La on cation sites and 3 anion vacancies, in a cell of 32 formula units, stress-free: the host changes", "HfO2 with 6 X on cation sites and 3 anion vacancies, in a cell of 32 formula units, stress-free: the element X changes", "HfO2 with 2n La on cation sites and n anion vacancies, in a cell of 32 formula units, stress-free: the number n changes"], "method": "Plane-wave PAW DFT in our DFT code, with static nuclei, in a neutral periodic cell of 32 formula units, Hf26La6O61. Structures were searched with the learned potential PET-MAD, which also proposed the steps, and relaxed on r²SCAN+rVV10's forces at the k-point (¼, ¼, ¼). Values in r²SCAN, PBEsol and LDA are each relaxed again in that functional, on its own lattice, and HSE06's are single points on the r²SCAN+rVV10 structures. Energies, gaps and charges are taken on four k-points that include Γ, after a search for lower electronic states, which also tries spin in the main method, and in the others if the gap is narrow. A gap is between the last filled and the first empty level there, a defect's included. The smooth cutoff is centred at 570 eV, or 510 eV in HSE06. The cell's edges are free and its angles held. The polar phase's long axis is a, its polar and spacer layers alternate along b, and its polar axis is c. Space groups are those of the pure oxides. The starting state was tested for a plateau by relaxing its atoms further, towards 0.001 eV/Å, and then its cell if they moved, and any fall of over 0.5 meV per formula unit was kept. The reversed states and any minimum on a route weren't tested so. The cations are in one fixed quasi-random arrangement. Coordinations are Hoppe's effective ones, with their weighted bond lengths. The dopants' and vacancies' sites aren't searched again in the reversed state, so it can differ in energy.", "known_errors": ["The checks against measurements give mean differences, for r²SCAN+rVV10 unless another method is named. Our marks were set beforehand. A value's is in brackets, and changes between compositions or stresses have to be within 50% of their size, with 80% going the right way.", "The polarisation by the tetragonal route, against spontaneous ones inferred from Y-doped HfO2 films: 12% off on 3 values (mark 20%). This met our marks.", "That polarisation, against √3 times the remanent one of (111) HfO2 films with Ce, Y or Zr: 2.1 times as large on 5 values (mark 20%); the changes are 46% off; 2 of 2 go the right way. This missed our marks. A remanent value counts only the part of a film that is polar and switches.", "The steepest slope of a uniform reversal's energy against its polarisation, on the route where it's least, against the coercive fields along c of (111) HfO2 films with Ce, Y or Zr: 7.7 times as large on 5 values (mark 50%). This missed our marks. Films switch by nuclei and moving walls.", "Barriers have no measured values. Other dopants weren't checked, nor the effects of vacancies or strain.", "VASP's r²SCAN+rVV10 differs by 4% on 22 barriers (of 74 meV per formula unit on average).", "In undoped crystals, on 24 barriers (of 106 meV per formula unit on average), the differences from the RPA are 5% for r²SCAN+rVV10, 7% for r²SCAN, 5% for PBEsol, 9% for LDA and 12% for HSE06.", "The free path is searched twice, the second time harder, and the lower sound one is kept. ", "Our DFT code warns that the Berry phases' mesh is coarse, but 2×2×4 k-points changed 15 polarisations by 0.3% at most.", "Another quasi-random arrangement of the dopants changed 48 uniform barriers by 11% on average, and 37 meV per formula unit at most."], "doubts": ["Some of these results are doubtful; see the notes after them."], "starting_state": {"r²SCAN+rVV10": {"a_b_c_A": [5.268, 5.168, 5.165], "volume_per_cation_site_A3": 35.15, "by_element": {"La": {"coordination": 7.1, "bond_A": 2.432, "bader_charge_e": 2.15}, "Hf": {"coordination": 6.5, "bond_A": 2.129, "bader_charge_e": 2.71}, "O": {"coordination": 3.2, "bond_A": 2.153, "bader_charge_e": -1.37}}, "mean_anion_shifts_from_fluorite_A": {"tetragonal_along_a": 0.245, "polar_along_c": 0.187, "antipolar_along_c": 0.215}}, "gap_eV": {"r²SCAN+rVV10": 4.06, "HSE06": 5.23}}, "uniform_reversal": {"by the tetragonal structure": {"motion": "The threefold oxygens go back through their fluorite sites, and the same layers end polar.", "no_band_to_a_reversed_state": "In r²SCAN+rVV10 the reversed state relaxed to a structure nearer to the cubic phase. It ended 0.48 Å rms from the pure cubic phase, with 11 atoms over 0.7 Å from its sites, and 30% of the way to the polar phase."}, "with the layers changing roles": {"motion": "The spacer layers turn polar as the polar ones turn into spacers. Halfway is the Pbcn structure, or the tetragonal one where the antipolar shift vanishes.", "no_band_to_a_reversed_state": "In r²SCAN+rVV10 the reversed state relaxed to a structure nearer to the cubic phase. It ended 0.48 Å rms from the pure cubic phase, with 10 atoms over 0.7 Å from its sites, and 21% of the way to the antipolar phase."}, "across the cation planes": {"motion": "The threefold oxygens go on through a plane of cations, by the Pbcm structure. That moves charge the opposite way to the other two routes.", "no_band_to_a_reversed_state": "In r²SCAN+rVV10 the reversed state relaxed to a structure nearer to the tetragonal phase. It ended 0.47 Å rms from the pure tetragonal phase, with 11 atoms over 0.7 Å from its sites, and 45% of the way to the polar phase."}}, "notes_on_the_results": {"doubts": ["The cell that is listed as the polar phase is strongly distorted, and lies 28% of the way to another variant of itself. The other energies count from it."]}, "run_times": ["tighter r²SCAN+rVV10 relaxations of the phases in our DFT code, 12 runs (93 atoms): 62 to 714 s each on 8 vCPUs (AMD EPYC, Intel Xeon).", "one route's r²SCAN+rVV10 relaxations and elastic bands in our DFT code, with starts and steps from PET-MAD, 3 runs (93 atoms): 363 to 700 s each on 8 vCPUs (AMD EPYC).", "r²SCAN+rVV10 single points in our DFT code, with a search for lower electronic states and Bader charges (93 atoms): 401 s on 16 vCPUs (AMD EPYC).", "the phases, bands and saddle relaxed again in r²SCAN, in our DFT code, with steps from PET-MAD (93 atoms): 316 s on 8 vCPUs (AMD EPYC).", "tighter r²SCAN relaxations of the phases in our DFT code (93 atoms): 578 s on 8 vCPUs (Intel Xeon).", "r²SCAN single points in our DFT code, with a search for lower electronic states (93 atoms): 251 s on 16 vCPUs (AMD EPYC).", "the phases, bands and saddle relaxed again in PBEsol, in our DFT code, with steps from PET-MAD (93 atoms): 272 s on 8 vCPUs (AMD EPYC).", "tighter PBEsol relaxations of the phases in our DFT code (93 atoms): 223 s on 8 vCPUs (AMD EPYC).", "PBEsol single points in our DFT code, with a search for lower electronic states (93 atoms): 74 s on 16 vCPUs (AMD EPYC).", "the phases, bands and saddle relaxed again in LDA, in our DFT code, with steps from PET-MAD (93 atoms): 283 s on 8 vCPUs (AMD EPYC).", "tighter LDA relaxations of the phases in our DFT code (93 atoms): 291 s on 8 vCPUs (Intel Xeon).", "LDA single points in our DFT code, with a search for lower electronic states (93 atoms): 46 s on 16 vCPUs (AMD EPYC).", "HSE06 single points in our DFT code, with a search for lower electronic states (93 atoms): 44 s on one H100.", "r²SCAN+rVV10 single points in our DFT code, with a search for lower electronic states (93 atoms): 97 s on 16 vCPUs (AMD EPYC)."]}